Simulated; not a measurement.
{"formula": "Cu2Ga2TeS3", "space_group": "C2", "property": "self-trapping of a carrier as a small polaron", "of": {"carrier": "hole"}, "method": {"name": "r²SCAN supercell at one k-point, searched from several distortions in PBEsol, with the carrier's self-interaction avoided by taking its energy from an orbital of the distorted, neutral cell and its forces from a run with a twentieth of it", "program": "VASP 6.6.1, with our DFT code for the permittivities", "known_error": "In 34 cases in oxides and halides, of which only three were free holes, it agreed with measurement on whether a carrier traps itself."}, "notes": ["A starting distortion around a single atom was calculated for Cu, S and Te, and for no other element.", "Only a few of the crystal's bonds and sites were distorted, so a trap elsewhere isn't ruled out.", "The values leave out spin–orbit coupling.", "The remaining notes are on the crystal's structure and ground state.", "r²SCAN puts Cu's and Ag's filled d levels too high, so such a compound's gap is typically 0.6 to 1.1 eV too narrow, and can close."], "structure": {"cell": {"a": 12.141, "b": 5.484, "c": 5.513, "beta": 116.31}, "sites": [["Cu", "4c", 0.1382, 0, 0.8629], ["Ga", "4c", 0.1301, 0.5417, 0.3961], ["Te", "2a", 0, 0.2593, 0], ["S", "2b", 0, 0.78, 0.5], ["S", "4c", 0.25, 0.2769, 0.746]], "relaxed_in": "r²SCAN", "starting_structure": "a calculated one from the Open Quantum Materials Database"}, "values": {"trapping_energy_eV": 0.0}, "ground_state": {"method": "r²SCAN", "program": "our DFT code", "energy_above_hull_meV_per_atom": 42, "magnetic_order": "none"}, "notes_on_the_results": {"notes": ["The supercell has 48 atoms, and its images lie 10.3 Å apart. In that cell, at one mean-value k-point, away from Γ, VASP relaxed seven starting distortions with PBEsol, in which none bound the hole, and then the likeliest of them with r²SCAN. In r²SCAN, at that k-point, the undistorted cell's highest filled orbital is 58% on Cu, 22% on S and 15% on Te, counting only what lies within spheres about the atoms.", "No self-trapped hole was found. From the likeliest starting structure it spread too far to count as localised in both functionals, even when the forces that it exerts on the atoms were artificially increased. So the trapping energy is given as 0. A large polaron, wider than the cell, isn't ruled out."]}, "run_times": {"this_property": ["Our DFT code, r²SCAN single point (8 atoms, 60 k-points): 8 s on 4 vCPUs (AMD EPYC).", "Our DFT code, r²SCAN DFPT Γ-point phonons, permittivity and Born charges with their ground state (8 atoms, 128 k-points, 432-point k-mesh for the density and further k-points of its own for the field's response): 2.4 min on 16 vCPUs (AMD EPYC).", "pydefect, finite-size charge corrections: 3 s on 4 vCPUs (AMD EPYC)."]}}